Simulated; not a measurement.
{"film": "amorphous In–Ga–Zn oxide (In:Ga:Zn = 4:2:3)", "defect": "one H in an oxygen vacancy", "method": "Plane-wave PAW DFT in VASP 6.6.1, with the potentials In_d, Ga_d_GW, Zn, O and H, at 450 eV, in a periodic amorphous cell of about 72 metal atoms, made self-consistent at the one k-point (¼, ¼, ¼). Each run begins with a rough one in PBEsol, which in a charged cell gives a BRMIX warning, as it starts from neutral atoms. Every run is a single point at a structure that r²SCAN relaxed in our DFT code, in a cell that a learned potential had quenched. A defect's structure is a minimum from a search about one site. It needn't be the lowest there, nor its charge the stable one. The cell has one defect for about 100 O, and a uniform background cancels any charge. Its O are matched to the perfect film's by the least movement, which also names any vacant site, and a distance from the defect is from the nearest of that site and its H. r²SCAN and LAK are meta-GGAs, and HSE06 is a screened hybrid. A quadrupole coupling, as NMR sees it, is C_Q = eQV_zz/h, where V_zz is the largest principal value in size of the electric field gradient at the nucleus, with the atoms at rest and no spin. η is that tensor's asymmetry, from 0 to 1, and near 1 the sign of C_Q means little. Q is 2.85783 for ²H, −25.58 for ¹⁷O, 772 for ¹¹⁵In, 107 for ⁷¹Ga and 122 for ⁶⁷Zn, in mb (Pyykkö, Mol. Phys. 116, 1328, 2018), the last good to 8%. The cores are frozen, so their polarisation is left out. The atoms described are any H, any hydroxyl's O, the nearest metal to any H on metal and, where electrons are trapped, the nearby metal or pair of metals whose spheres gain most s electrons in r²SCAN. Beside an H, those must also match the metals that hold the electrons in our DFT code. If that leaves no O or no metal, the most changed one is added, which is that within 4 Å whose 1s level the defect moves most, up or down. In, Ga and Zn count as bonded to O within 2.65, 2.35 and 2.5 Å, and to H within 2.45, 2.2 and 2.25, and H to O within 1.3.", "film's_making": "The film is modelled by 6 cubic, periodic and stoichiometric cells of 168 atoms, with no surface and no hydrogen of their own. A learned potential cooled each from a melt, at 10 K/ps from 1,900 to 700 K, at no pressure. 2 more of this film's cells were dropped for beginning to crystallise. r²SCAN relaxed the cells to zero pressure, though a cube keeps a shear stress of about 1 GPa, and aged them: it put a vacancy (neutral, and +2) or a proton at each O, or a hydride beside each metal atom, relaxed, undid that and relaxed again, and kept any form that was over 0.04 eV lower with no O–O or metal–metal bond. A wider search can still find lower ones. A sputtered or ALD film isn't made so, and its structure may differ.", "known_errors": "Against PySCF's r²SCAN with all electrons in 11 small molecules, the gradients at In, Ga and Zn were on average 10 to 12% too small with the usual potentials, and 2 to 4% with semicore ones, which free the next s and p shells. With either they were about 4% too small at O, and 3% too large at H. In four cells of amorphous InGaZnO₄, semicore potentials raised In's by 10%, Ga's by 9% and Zn's by 4%. No value here is corrected for that. In five defects' cells with the usual potentials, a cutoff of 600 eV or four k-points moved an element's in r²SCAN by under 1% on average. No larger cell was tried, and no second code has repeated a film.", "lab_check": "Against seven measured couplings of Zn, Ga and O in crystalline oxides and hydroxides, r²SCAN's median miss was 20%, which misses our bar of 15%, LAK's 20% and HSE06's 18%. r²SCAN's were 20 to 26% too small at three Ga, 43% at the one Zn, and up to 17% too large at three O. With semicore potentials, which we tried afterwards, its median miss was 18%. We found none at In or H, or in a film.", "series": "Quadrupole couplings: single H atoms in oxygen vacancies in amorphous In–Ga–Zn oxide (In:Ga:Zn = 4:2:3)", "cell": {"name": "cell 2, site 73", "atoms_with_no_defect": "In32 Ga16 Zn24 O96", "side_Å": 12.93, "film's_density_g/cm³": 6.04}, "charge": "−1", "hydrogen_is": "H on metal", "metals_about_the_vacant_site_in_the_perfect_film": "In2Zn2", "atoms_within_4_Å_of_the_defect_or_described_below,_by_their_numbers_in_this_cell,_xyz_in_Å": "the vacant site: -0.28 0.21 0.54; H 167: 0.00 0.00 0.00; In 6: 1.59 -0.66 0.63; In 21: -0.01 1.34 -1.51; Zn 65: -0.48 0.81 2.67; Zn 64: -2.08 -1.20 0.57; O 144: 1.30 -0.25 2.65; O 165: 1.57 0.06 -2.20; O 72: -1.15 -1.93 -1.53; O 92: -1.87 -0.74 2.53; O 83: -2.93 0.44 -0.01; In 5: -2.18 2.19 0.94; O 85: 1.37 2.60 -0.04; O 111: 1.53 -2.67 0.09; O 105: -1.66 2.66 -1.08; Ga 36: 0.12 -3.15 -1.01; O 89: 3.34 0.14 0.02; O 84: -1.34 0.73 -2.97; O 87: -0.95 -3.22 0.80; Ga 38: -1.44 -1.06 -3.17; Ga 32: 3.26 0.59 -1.76", "about_this_form": ["A wider search in r²SCAN has since found a lower form at this site and charge.", "In r²SCAN this form's highest filled level lies over the conduction edge or within 0.3 eV of it, so in a larger cell the band may take its electrons.", "Its H is bonded as at charge +1, and metals nearby trap the two further electrons. Except in Ga-rich films with no In, such forms nearly always lie over their site's form at +1 in HSE06, even with the Fermi level at the conduction edge."], "nuclei": [{"nucleus": "²H of atom 167", "is": "an H on metal", "neighbours_(and_how_many_O_each_metal_has)": "In at 1.83 Å (3 O), In at 2.02 Å (5 O); nearest O at 2.70 and 2.71 Å", "C_Q_MHz": {"r²SCAN": 0.049, "LAK": 0.05, "HSE06": 0.05}, "η": {"r²SCAN": 0.54, "LAK": 0.54, "HSE06": 0.56}}, {"nucleus": "¹⁷O of atom 83", "is": "the most changed O within 4 Å", "neighbours_(and_how_many_O_each_metal_has)": "Zn at 1.94 Å (5 O), In at 2.08 Å (6 O), In at 2.13 Å (4 O)", "from_the_defect_Å": 2.72, "in_the_perfect_film": "Zn at 1.99 Å (5 O), In at 2.03 Å (4 O), In at 2.04 Å (4 O)", "moved_from_there_Å": 0.41, "in_the_perfect_film_in_r²SCAN": {"C_Q_MHz": 5.99, "η": 0.11}, "C_Q_MHz": {"r²SCAN": 4.36, "LAK": 4.08, "HSE06": 4.42}, "η": {"r²SCAN": 0.69, "LAK": 0.72, "HSE06": 0.8}}, {"nucleus": "¹¹⁵In of atom 6", "is": "the nearest metal to an H on metal", "neighbours": "O at 2.01, 2.08 and 2.08 Å; H at 1.83 Å; nearest metal Ga at 3.17 Å", "from_the_defect_Å": 1.83, "in_the_perfect_film": "O at 2.02, 2.07, 2.10, 2.12 and 2.61 Å; nearest metal Zn at 3.04 Å", "moved_from_there_Å": 0.05, "in_the_perfect_film_in_r²SCAN": {"C_Q_MHz": 207, "η": 0.7}, "C_Q_MHz": {"r²SCAN": -153, "LAK": -150, "HSE06": -157}, "η": {"r²SCAN": 0.89, "LAK": 0.88, "HSE06": 0.9}}, {"nucleus": "¹¹⁵In of atom 5", "is": "a metal with a share of the trapped electrons", "neighbours": "O at 2.13, 2.15, 2.16 and 2.37 Å; nearest metal Zn at 2.78 Å", "from_the_defect_Å": 2.76, "in_the_perfect_film": "O at 1.98, 2.03, 2.08 and 2.12 Å; nearest metal In at 3.16 Å", "moved_from_there_Å": 0.72, "s_electrons_gained_in_r²SCAN": 0.08, "in_the_perfect_film_in_r²SCAN": {"C_Q_MHz": -356, "η": 0.42}, "C_Q_MHz": {"r²SCAN": 288, "LAK": 292, "HSE06": 313}, "η": {"r²SCAN": 0.46, "LAK": 0.43, "HSE06": 0.43}}, {"nucleus": "⁶⁷Zn of atom 65", "is": "a metal with a share of the trapped electrons", "neighbours": "O at 1.94, 2.07 and 2.08 Å; nearest metal In at 2.78 Å", "from_the_defect_Å": 2.22, "in_the_perfect_film": "O at 1.91, 1.98, 1.98 and 2.13 Å; nearest metal In at 3.04 Å", "moved_from_there_Å": 0.47, "s_electrons_gained_in_r²SCAN": 0.06, "in_the_perfect_film_in_r²SCAN": {"C_Q_MHz": 32.1, "η": 0.22}, "C_Q_MHz": {"r²SCAN": 12.9, "LAK": 13.2, "HSE06": 13.5}, "η": {"r²SCAN": 0.89, "LAK": 0.8, "HSE06": 0.8}}], "other_atoms_within_4_Å": {"columns": "the atom (and its neighbours), its distance from the defect in Å, C_Q in MHz in the perfect film in r²SCAN, the same here in r²SCAN, LAK and HSE06, and η here in r²SCAN", "rows": ["In 21 (5 O and 1 H, was 6 O) 2.02 -149 173 170 190 0.69", "Zn 64 (5 O) 2.29 -13.1 20.9 21.5 21.3 0.33", "O 144 (In2Zn2) 2.67 2.60 2.87 2.68 3.01 0.70", "O 165 (InGaZn, was In2GaZn) 2.70 3.77 5.06 4.67 5.27 0.23", "O 72 (Ga2Zn2) 2.71 -3.03 -3.07 -2.90 -3.24 0.82", "O 92 (GaZn3) 2.72 -1.79 -1.62 -1.64 -1.80 0.74", "O 85 (InGa2) 2.94 5.76 6.14 5.80 6.35 0.55", "O 111 (In3Ga) 3.08 2.78 -2.83 -2.71 -2.90 0.98", "O 105 (In2Zn2) 3.24 0.74 -1.48 -1.48 -1.39 0.07", "Ga 36 (5 O) 3.31 13.4 15.7 16.0 16.2 0.75", "O 89 (InGaZn) 3.34 4.90 5.35 4.92 5.59 0.50", "O 84 (InGaZn) 3.34 4.23 4.15 3.84 4.35 0.30", "O 87 (In2GaZn, was In2Ga) 3.46 4.20 -2.40 -2.21 -2.61 0.50", "Ga 38 (4 O) 3.63 15.5 14.8 14.8 15.4 0.68", "Ga 32 (4 O) 3.75 -18.9 -18.8 -18.9 -19.7 0.72"]}, "run_times": ["r²SCAN ground state, with core levels and field gradients, in VASP, 2 runs (168 atoms): 508 to 957 s each on 16 vCPUs (AMD EPYC, Intel Xeon).", "LAK ground state, with core levels and field gradients, in VASP (168 atoms): 465 s on 16 vCPUs (AMD EPYC).", "HSE06 ground state, with core levels and field gradients, in VASP (168 atoms): 2,321 s on 16 vCPUs (AMD EPYC)."]}